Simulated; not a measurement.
{"formula": "Ba2Co(PO4)2", "space_group": "P2_1/c", "property": "relaxed structure and formation energy", "method": {"name": "r²SCAN+U (U = 2.3 eV on Co)", "program": "dft", "known_error": "On oxides and halides with a U in our tests, it missed measured formation enthalpies by 0.03 eV per atom and volumes by 1% on average. Its competing phases and elements may have used any of our builds. Put on one zero, their energies agreed within 0.13 meV per atom in nine of ten, but about one magnetic run in fifty ended in another state."}, "notes": ["A learned potential took the relaxation's first steps, and DFT finished it. No distortion of lower symmetry was looked for, except any that an order of spins or orbitals brings, so the crystal may be unstable against one.", "The hull is built from a list of measured and predicted phases of these elements, in the same method. Most of those were relaxed by a learned potential and then loosely by DFT, which in a few left the potential's cell as it was.", "The energies of the metals with a U, and of O₂, F₂ and Cl₂, each have a shift that is fitted to measured formation enthalpies.", "A label such as Ba1 counts that element's sites, in the structure's order.", "The formation energy is relative to bcc Ba, Co's fitted energy, black P (measured enthalpies usually start from red P or else from white P, which lies higher) and O₂'s fitted energy.", "Our list of phases has no other structure of this formula, so none was compared.", "Its gap is called direct or indirect in the zone of the magnetic cell, which is twice as large as the crystal's primitive cell and folds its bands.", "In our tests on oxides, the gap in r²SCAN with a U missed measured ones by 0.5 eV on average, and was about as often too wide as too narrow.", "r²SCAN+U can choose the wrong magnetic order, or give one to a crystal that really has none."], "caution": "Some of these results are doubtful; see the notes after them.", "values": {"formation_energy_eV_per_atom": -2.842, "energy_above_hull_meV_per_atom": 11, "band_gap_eV": 3.77, "gap_is_direct": true, "least_direct_gap_eV": 3.77, "density_g_per_cm3": 4.54, "volume_Å3_per_atom": 14.71, "magnetic_order": "antiferromagnetic", "kind_of_order_is_decided_in_this_method": true, "net_moment_μB_per_formula_unit": 0.0, "dimensions_of_bonding": 3, "is_polar": false, "nearest_neighbours_Å": {"P–O": 1.52, "Co–O": 2.06, "Ba–O": 2.64}, "neighbours": {"Ba1": "7 O at 2.68 to 2.89 Å [3 more O at 3.53 to 3.57 Å]", "Ba2": "8 O at 2.64 to 3.14 Å [2 more O at 3.55 to 3.59 Å]", "Co": "6 O (5 at 2.06 to 2.11 and 1 at 2.40 Å) [CoO₆ octahedron, uneven bonds, angles 66 to 112°]", "P1 and P2": "4 O at 1.52 to 1.56 Å", "O1 and O3": "1 P at 1.55 to 1.56 Å, 1 Co at 2.06 to 2.10 Å (P–O–Co 99 to 120°) and 2 Ba at 2.64 to 2.97 Å", "O2 and O8": "1 P at 1.52 to 1.55 Å, 1 Co at 2.06 to 2.11 Å (P–O–Co 141 to 150°) and 1 Ba at 2.70 to 2.84 Å", "O4": "1 P at 1.54 Å and 2 Ba at 2.72 Å", "O5": "1 P at 1.54 Å and 3 Ba (1 at 2.82, 1 at 2.83 and 1 at 2.89 Å)", "O6": "1 P at 1.55 Å, 1 Co at 2.09 Å (P–O–Co 136°) and 2 Ba at 2.68 and 3.14 Å", "O7": "1 P at 1.54 Å, 1 Co at 2.40 Å (P–O–Co 87°) and 2 Ba at 2.72 and 2.73 Å"}, "shortest_distances_of_other_pairs_Å": {"Ba–P": 3.35, "Ba–Co": 3.62}, "lowest_mixture_of_other_formulas": [{"formula": "Ba3(PO4)2", "space_group": "R-3m", "share_of_atoms": 0.5, "formation_energy_eV_per_atom": -3.242, "structure_is_from": "the Materials Project"}, {"formula": "BaCo2(PO4)2", "space_group": "R-3", "share_of_atoms": 0.5, "formation_energy_eV_per_atom": -2.464, "structure_is_from": "the Materials Project"}], "energy_above_that_mixture_meV_per_atom": 11}, "measured": ["Measured at an unlisted temperature: a = 5.298 Å, b = 8.844 Å, c = 16.931 Å and β = 107.55° (Faza et al., Zeitschrift für anorganische und allgemeine Chemie 627, 687, 2001; COD 1536848). The relaxed volume is 1.2% larger. In the measured cell, the relaxed fractional coordinates put every atom within 0.04 Å of its measured place.", "Measured: volume 14.55 Å³/atom (diffraction)."], "structure": {"cell": {"a": 5.304, "b": 8.902, "c": 16.972, "beta": 107.28}, "sites": [["Ba", "4e", 0.0254, 0.1559, 0.2697], ["Ba", "4e", 0.1877, 0.7024, 0.9808], ["Co", "4e", 0.4062, 0.0139, 0.1354], ["P", "4e", 0.1861, 0.0918, 0.9229], ["P", "4e", 0.4187, 0.1106, 0.666], ["O", "4e", 0.1028, 0.6373, 0.6242], ["O", "4e", 0.2229, 0.0963, 0.0151], ["O", "4e", 0.2405, 0.5643, 0.391], ["O", "4e", 0.2452, 0.0307, 0.5879], ["O", "4e", 0.2896, 0.6133, 0.8332], ["O", "4e", 0.3122, 0.2275, 0.1688], ["O", "4e", 0.375, 0.202, 0.8987], ["O", "4e", 0.3913, 0.0266, 0.743]], "relaxed_in": "r²SCAN+U (U = 2.3 eV on Co)", "before_relaxation": {"source": "a measured one from the Crystallography Open Database", "space_group": "P2_1/c", "cell": {"a": 5.298, "b": 8.844, "c": 16.931, "beta": 107.55}, "sites": [["Ba", "4e", 0.0264, 0.1551, 0.2701], ["Ba", "4e", 0.1906, 0.7023, 0.981], ["Co", "4e", 0.4047, 0.0151, 0.1352], ["P", "4e", 0.1853, 0.091, 0.9224], ["P", "4e", 0.4175, 0.1089, 0.6654], ["O", "4e", 0.1028, 0.6374, 0.6252], ["O", "4e", 0.2221, 0.093, 0.0145], ["O", "4e", 0.2396, 0.5636, 0.3895], ["O", "4e", 0.2416, 0.0289, 0.5894], ["O", "4e", 0.2924, 0.6113, 0.8346], ["O", "4e", 0.31, 0.2296, 0.1677], ["O", "4e", 0.3747, 0.203, 0.9], ["O", "4e", 0.3951, 0.0251, 0.7424]]}}, "notes_on_the_results": {"notes": ["Through its 7 O, Ba1 shares a face with 1 Ba, edges with 1 Co and 1 P, and corners with 5 Ba, 3 Co and 5 P. Through its 8 O, Ba2 shares a face with 1 Ba, edges with 1 Ba, 2 Co and 2 P, and corners with 3 Ba, 1 Co and 4 P. Through its 6 O, Co shares edges with 3 Ba and 1 P, and corners with 4 Ba and 4 P. Through its 4 O, P1 shares edges with 2 Ba and 1 Co, and corners with 3 Ba and 2 Co. Through its 4 O, P2 shares an edge with 1 Ba, and corners with 6 Ba and 2 Co.", "The relaxed crystal is itself among the listed phases, one from the Materials Project, and the Materials Project or the COD lists a sample in its space group.", "Occupations of the d shells' natural orbitals, out of 1 for each spin, with U = 2.3 eV on Co: Co, majority 1.00 × 3, 0.99 × 2 and minority 1.00, 0.99, 0.11, 0.09, 0.04.", "The electrons with a U may settle in several states, and this is the lowest that a search found in this cell."]}, "run_times": {"relaxation_and_ground_state": ["The learned potential PET-OMat, first guess at the structure, which DFT may not use (52 atoms): 19 s on 4 vCPUs (AMD EPYC).", "r²SCAN+U single point, 23 runs (spin-polarised): from 16 s (52 atoms, 8 k-points, light settings) to 3.5 min (52 atoms, 64 k-points) on 16 vCPUs (AMD EPYC), summing to 17 min.", "r²SCAN+U single point (52 atoms, 8 k-points, light settings): 27 s on 4 vCPUs (AMD EPYC).", "r²SCAN+U search for the lowest filling of the orbitals, 2 runs (spin-polarised, light settings): 77 s (104 atoms, 4 k-points) and 22 min (52 atoms, 6 k-points) on 16 vCPUs (AMD EPYC).", "r²SCAN+U relaxation (52 atoms, 12 k-points, spin-polarised, 7 steps): 57 s on 16 vCPUs (AMD EPYC).", "r²SCAN+U single point with band energies, 2 runs (104 atoms, 32 k-points, spin-polarised): 4.5 min (bands at 34 k-points) and 4.7 min (bands at 43 k-points) on 16 vCPUs (AMD EPYC).", "Together these used 13 vCPU-hours."]}}